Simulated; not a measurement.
{"formula": "WSe2", "space_group": "P6_3/mmc", "property": "point defect", "of": {"defect": "Sn on W's site"}, "method": {"name": "r²SCAN+rVV10 supercell at one k-point, searched from several starting structures in PBEsol, corrected for its size, and set against HSE06's band edges, with the energies of the states that are stable or nearly so from a larger supercell of 114 atoms", "program": "VASP 6.6.1, with our DFT code for the band edges and the permittivity, and pydefect 0.10.1 for the correction", "known_error": "This sort of defect wasn't checked systematically, but donors' levels deeper than 0.1 eV were 0.4 eV from measured ones on average, and anion vacancies' 0.6 eV; formation energies were 0.5 eV off for Schottky and Frenkel pairs, nearly all in halides, and a like calculation of neutral oxygen vacancies was 0.8 eV off; those tests had no larger supercell."}, "notes": ["Charges from +2 to −2 were calculated, in a supercell of 54 atoms whose images lie 9.9 Å apart. There, at one mean-value k-point, away from Γ, VASP relaxed 19 defect structures with PBEsol, and then, with r²SCAN+rVV10, the best at each charge that the defect held. A relaxation stops, often at its first step in the second functional, once it is predicted to gain under 4 meV more in the first or 8 meV in the second, and that gain is counted. One that runs out of steps may have up to 50 meV left. The size correction (after Kumagai and Oba) uses a static permittivity of 6.4 to 14.6 by axis.", "The remaining notes are on the crystal's structure and ground state.", "The gap in r²SCAN+rVV10 is typically 20 to 30% too narrow, by our tests."], "caution": "Some of these results are doubtful; see the notes after them.", "values": {"host_band_gap_eV": 1.5, "stable_charges": [1, 0, -1, -2], "transition_levels": [{"charges": "+1/0", "above_valence_band_eV": 0.1, "below_conduction_band_eV": 1.4}, {"charges": "0/-1", "above_valence_band_eV": 0.55, "below_conduction_band_eV": 0.95}, {"charges": "-1/-2", "above_valence_band_eV": 1.05, "below_conduction_band_eV": 0.45}], "formation_energy_with_fermi_level_at_valence_band_top_eV": {"+2": 4.04, "+1": 3.56, "0": 3.66, "-1": 4.21, "-2": 5.25}, "formation_energy_with_fermi_level_in_mid_gap_eV": 3.46, "growth_for_these_energies": {"favours_the_defect": "most", "chemical_potentials_from_elements_at_0_K_eV": {"Sn": -0.58, "W": -1.09}, "in_equilibrium_with": ["solid SnSe₂ from the Materials Project"]}, "unpaired_electrons": {"+1": 1, "0": null, "-1": 1, "-2": 0}, "capture_of_a_carrier": {"charge_before": 0, "captures": "electron", "zero_phonon_line_eV": 0.95, "relaxation_energy_eV": 0.06, "mean_phonon_energy_meV": null, "huang_rhys_factor": null, "classical_barrier_to_nonradiative_capture_eV": null, "emission_peak_if_radiative_eV": 0.89, "emission_width_at_300_K_eV": 0.13}}, "structure": {"cell": {"a": 3.3, "c": 13.149}, "sites": [["W", "2c", "1/3", "2/3", 0.25], ["Se", "4f", "1/3", "2/3", 0.6233]], "relaxed_in": "r²SCAN+rVV10", "starting_structure": "a measured one from the Crystallography Open Database"}, "ground_state": {"method": "r²SCAN+rVV10", "program": "our DFT code", "energy_above_hull_meV_per_atom": 0, "magnetic_order": "none"}, "notes_on_the_results": {"notes": ["Aligned by the mean electrostatic potential, HSE06's valence-band top lies 0.18 eV below r²SCAN+rVV10's, and its conduction-band bottom 0.20 eV above r²SCAN+rVV10's, whose gap is 1.12 eV with the supercell's settings. These values leave out spin–orbit coupling, which narrows the ground state's gap by 0.08 eV. Unless it is said below, a deep level stays put while those edges move, so its depth changes by that edge's shift.", "With r²SCAN+rVV10, VASP also relaxed the states that are stable or nearly so in a larger supercell, of 114 atoms whose images lie 14.4 Å apart, and corrected them likewise. That changed their energies by +0.29 eV at +2, +0.05 eV at +1, +0.04 eV at 0, −0.09 eV at −1 and −0.27 eV at −2. The results include those changes, while the structures, the relaxation that follows a capture and any other state's energy are the first cell's. Counting from the valence-band top, the first cell alone gave (+1/0) at 0.11 eV; (0/−1) at 0.68 eV; (−1/−2) at 1.22 eV. A still larger cell might move (0/−1) and (−1/−2) by up to as much again, either way.", "At a charge of 0, with two unpaired electrons and 75% of the atoms' spin on five W, it has 6 Se at 2.64 Å, where W had 6 Se at 2.53 Å. At a charge of −1, with one unpaired electron and 72% of the atoms' spin on three W, it has 6 Se at 2.61 to 2.71 Å, where W had 6 Se at 2.53 Å. At a charge of +1, with one unpaired electron and 62% of the atoms' spin on two W, it has 6 Se at 2.63 to 2.69 Å, where W had 6 Se at 2.53 Å. At a charge of −2, it has 6 Se at 2.63 Å, where W had 6 Se at 2.53 Å.", "At a charge of 0 the defect can capture an electron from the conduction-band bottom, which frees 0.95 eV. The atoms then move, by 2.1 amu^½ Å in mass-weighted distance, and give 0.06 eV to phonons, so the emission peaks at 0.89 eV. They relax too little within the cell for the phonons' energy to be told from noise, but by a classical estimate the band is 0.13 eV wide at half its height at 300 K. As it came, that energy is 14 meV, for a Huang–Rhys factor of 4.6, which is only for information. The two states' parabolas cross 3.1 eV up, which is the classical barrier to capture without light. Any error in HSE06's gap passes into these energies. With so little relaxation the barrier can't be told from noise either. In our tests in GaN, this method's emission peaks were 0.15 to 0.9 eV too low.", "The spin isn't settled, since in the first supercell, with no unpaired electrons the charge of 0 lies only about 0.01 eV higher than with two.", "At a charge of +2, where it isn't stable, the last carriers may be the band's own, which only so small a cell holds near the defect. The level (+1/0) lies inside r²SCAN's own valence band, and would leave the gap if it moved with that edge to HSE06's. The level (+1/0) lies so near the valence-band top that the charge +1 may not be stable. Each charge's spin was chosen at a k-point that splits degenerate levels, and in PBEsol unless another came close there, so a higher one may be the true one. An electron that might trap itself beside it wasn't sought. Only the nearest neighbours are listed, so longer bonds may be left out.", "The functionals r²SCAN+rVV10, HSE06 and DD-RSH-CAM agree that this defect can turn positive (a donor level) or negative (an acceptor level), and that it is stable at a charge of +1, 0, −1 and −2. A level counts here however deep it is, and needn't dope the crystal. Of the levels that can be compared, (−1/−2) differs most: r²SCAN+rVV10, HSE06 and DD-RSH-CAM put it 70%, 76% and 77% of the way up their gaps, and differ by 7% of the gap. These results aren't independent: each hybrid starts from r²SCAN+rVV10's structures and spins and tries no other charge, and r²SCAN+rVV10 takes HSE06's band edges.", "Across a series of dopants on W's site in this crystal, r²SCAN+rVV10, HSE06 and DD-RSH-CAM mostly agree on the trend of the levels that all three give as values. Among 15 dopants, 109 pairs of those levels have the same charges and lie at least 5% of the gap apart in some functional, and all three put 108 of these pairs in the same order. That leaves out any level that one of them doesn't settle, on which they may agree less. On whether a dopant can turn positive, negative, both or neither anywhere in the gap, they agree for 13 of the 15 whose stable charges all three give."]}, "run_times": {"this_property": ["Our DFT code, r²SCAN single point, 2 runs (6 atoms): 4 s (363 k-points) and 6 s (98 k-points) on 4 vCPUs.", "Our DFT code, r²SCAN single point with band energies, 3 runs (6 atoms): from 4 s (98 k-points, bands at 27 k-points) to 15 s (243 k-points, bands at 4 k-points) on 4 vCPUs, summing to 28 s.", "Our DFT code, HSE06 single point with band energies (6 atoms, 128 k-points, bands at 3 k-points): 21 s on 16 vCPUs (AMD EPYC).", "Our DFT code, r²SCAN DFPT Γ-point phonons, permittivity and Born charges with their ground state (6 atoms, 128 k-points, further k-points of its own for the field's response): 44 s on 4 vCPUs (AMD EPYC 9R45).", "pydefect, finite-size charge corrections, 25 runs: 2 to 3 s each on 4 vCPUs (AMD EPYC), summing to 56 s.", "Its runs, timed or not, include those on the perfect crystal, and any on an element, but not those behind its hull of competing phases."]}}